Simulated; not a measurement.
{"formula": "ScHfGaGe3", "space_group": "Amm2", "property": "orbital make-up of the electronic states", "method": {"name": "r²SCAN, with Löwdin's projections of the states", "program": "our DFT code", "known_error": "In our tests on 61 crystals, our DFT code and VASP agreed within 0.05 eV on a centre and 1 point on a share nine times in ten, but another choice of orbitals often changes a share by 10 to 60% of itself, and typically moves a centre by 0.1 eV, or by 0.3 for an early metal's d and 0.7 for a metal's p."}, "notes": ["Our DFT code projects the states on free atoms' orbitals, made orthogonal by Löwdin's method, and our own script averages over energy, so counts and shares are approximate.", "A shell's centre is the mean energy of the middle 80% of its filled states, over all its element's atoms, and its marks are the means around their 10% and 90% points. Its count includes its share of the bonds, so a formally empty shell has one too.", "Energies are from the Fermi level, and states are counted down to −17 eV. A shell may have gaps between its marks, so its centre is a mean and needn't be a level. Weight in a distant band can pull a mark far out, and the centre too.", "Densities of states are of both spins, and are converged to about 5%, except beside narrow peaks and in dips. Those at the Fermi level are averaged over about 0.1 eV, so beside a steep edge they take in its tail.", "The rest of the states lies in shells that aren't named, such as most elements' outer s, or in no orbital, as between the atoms. Most metals' empty p shells aren't projected on, so their neighbours' counts and shares take in part of that weight.", "The d shell of Sc is wide enough to take in part of the neighbours' states, so its weight in the filled states and at the Fermi level can be too high.", "These states are calculated without spin–orbit coupling, which would split Hf 5d."], "values": {"filled_shells": {"Sc 3d": {"electrons_per_atom": 2.0, "centre_eV": -1.95, "lower_mark_eV": -6.7, "upper_mark_eV": -0.3}, "Hf 5d": {"electrons_per_atom": 3.2, "centre_eV": -2.65, "lower_mark_eV": -7.8, "upper_mark_eV": -0.5}, "Ga 4s": {"electrons_per_atom": 1.1, "centre_eV": -6.18, "lower_mark_eV": -10.3, "upper_mark_eV": -2.3}, "Ga 4p": {"electrons_per_atom": 2.1, "centre_eV": -3.63, "lower_mark_eV": -9.8, "upper_mark_eV": -0.5}, "Ge 4s": {"electrons_per_atom": 1.4, "centre_eV": -8.53, "lower_mark_eV": -11.3, "upper_mark_eV": -3.5}, "Ge 4p": {"electrons_per_atom": 2.8, "centre_eV": -3.24, "lower_mark_eV": -7.7, "upper_mark_eV": -1.0}}, "states_at_the_fermi_level_per_eV_per_atom": 0.37, "mean_states_per_eV_per_atom_in_ranges_from_the_fermi_level": {"−1.5 to 0 eV": 0.49, "−0.3 to 0 eV": 0.4, "0 to 0.3 eV": 0.33, "0 to 1.5 eV": 0.29}, "shares_at_the_fermi_level_percent": {"Sc 3d": 28, "Ge 4p": 27, "Hf 5d": 25, "Ga 4p": 13, "Ge 4s": 3, "Ga 4s": 2, "the rest": 3}, "states_at_the_fermi_level_per_eV_per_atom_of_its_element": {"Sc 3d": 0.62, "Hf 5d": 0.55, "Ga 4s": 0.039, "Ga 4p": 0.28, "Ge 4s": 0.024, "Ge 4p": 0.2}}, "structure": {"cell": {"a": 3.775, "b": 3.836, "c": 14.852}, "sites": [["Sc", "2a", 0, 0, 0], ["Hf", "2b", 0.5, 0, 0.2001], ["Ga", "2a", 0, 0, 0.3497], ["Ge", "2a", 0, 0, 0.6617], ["Ge", "2b", 0.5, 0, 0.5396], ["Ge", "2b", 0.5, 0, 0.8488]], "relaxed_in": "r²SCAN", "starting_structure": "a calculated one, made by putting other elements into a structure from the Materials Project or the Crystallography Open Database and relaxing it with the learned potential PET-OMat"}, "ground_state": {"method": "r²SCAN", "program": "our DFT code", "energy_above_hull_meV_per_atom": 25, "magnetic_order": "none"}, "notes_on_the_results": {"notes": ["Within 1.5 eV of the Fermi level the density of states, per eV and atom and averaged over about 0.1 eV, is highest (0.57) at the lower end of that range. Within 1.5 eV of the Fermi level it is lowest (0.21) at +1.05 eV."]}, "run_times": {"this_property": ["Our DFT code, r²SCAN single point with density of states (6 atoms, 10×10×10 k-mesh, 5,508-point k-mesh for the density of states): 50 s on 16 vCPUs (AMD EPYC)."]}}